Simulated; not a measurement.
{"formula": "CsSrRhF6", "space_group": "Imma", "property": "orbital make-up of the electronic states", "method": {"name": "r²SCAN, with Löwdin's projections of the states", "program": "our DFT code", "known_error": "In our tests on 61 crystals, our DFT code and VASP agreed within 0.05 eV on a centre and 1 point on a share nine times in ten, but another choice of orbitals often changes a share by 10 to 60% of itself, and typically moves a centre by 0.1 eV, or by 0.3 for an early metal's d and 0.7 for a metal's p."}, "notes": ["Our DFT code projects the states on free atoms' orbitals, made orthogonal by Löwdin's method, and our own script averages over energy, so counts and shares are approximate.", "A shell's centre is the mean energy of the middle 80% of its filled states, over all its element's atoms, and its marks are the means around their 10% and 90% points. Its count includes its share of the bonds, so a formally empty shell has one too.", "What a shell has below the lowest energy that is counted, as in the 2s bands of N, O and F, is left out, so its count can be short.", "Energies are from the valence-band top, and states are counted down to −12 eV, or −17 for Cs 5p. A shell may have gaps between its marks, so its centre is a mean and needn't be a level. Weight in a distant band can pull a mark far out, and the centre too.", "The shares of the highest filled and the lowest empty state are means over any states that are degenerate with them. Those within 0.3 eV can differ, since a flatter band nearby can outweigh that state.", "The rest of the states lies in shells that aren't named, such as most elements' outer s, or in no orbital, as between the atoms. Most metals' empty p shells aren't projected on, so their neighbours' counts and shares take in part of that weight.", "The empty d shell of Sr is projected on for the shares, and not for the counts.", "The empty d shell of Cs isn't projected on, so the other atoms' shares take in part of that weight.", "The d shell of Sr is wide enough to take in part of the neighbours' states, so its weight in the filled states can be too high.", "These states are calculated without spin–orbit coupling, which would split Cs 5p.", "The remaining notes are on the crystal's structure and ground state.", "In our tests on compounds of Rh, Ir, Pd, Pt or Au with oxygen or a halogen, the gap in r²SCAN was typically 30 to 50% narrower than HSE06's, which may itself be too wide."], "caution": "The crystal's structure or ground state is in some doubt; see the notes after the results.", "values": {"filled_shells": {"Cs 5p": {"electrons_per_atom": 6.0, "centre_eV": -6.39, "lower_mark_eV": -6.7, "upper_mark_eV": -5.1}, "Rh 4d": {"electrons_per_atom": 7.1, "centre_eV": -1.93, "lower_mark_eV": -6.2, "upper_mark_eV": 0.0}, "F 2p": {"electrons_per_atom": 5.7, "centre_eV": -3.85, "lower_mark_eV": -6.2, "upper_mark_eV": -2.2}}, "shares_within_0.3_eV_of_the_valence_band_top_percent": {"Rh 4d": 72, "F 2p": 26, "the rest": 1}, "shares_within_0.3_eV_of_the_conduction_band_bottom_percent": {"Rh 4d": 72, "F 2p": 19, "Sr 4d": 1, "the rest": 8}, "shares_of_the_highest_filled_state_percent": {"Rh 4d": 70, "F 2p": 29, "the rest": 2}, "shares_of_the_lowest_empty_state_percent": {"Rh 4d": 73, "F 2p": 16, "Sr 4d": 2, "the rest": 8}}, "structure": {"cell": {"a": 7.442, "b": 8.207, "c": 10.469}, "sites": [["Cs", "4e", 0, 0.25, 0.6013], ["Sr", "4a", 0, 0, 0], ["Rh", "4c", 0.25, 0.25, 0.25], ["F", "4e", 0, 0.25, 0.1815], ["F", "4e", 0, 0.25, 0.8885], ["F", "16j", 0.281, 0.0786, 0.1193]], "relaxed_in": "r²SCAN", "starting_structure": "a calculated one from the Alexandria database"}, "ground_state": {"method": "r²SCAN", "program": "our DFT code", "energy_above_hull_meV_per_atom": 22, "magnetic_order": "none"}, "notes_on_the_results": {"notes": ["The highest energy at which Cs 5p holds most of the states is −6.32 eV, with no empty range between that and the next filled states.", "The remaining notes are on the crystal's structure and ground state.", "The crystal's relaxation moved far from the starting structure."]}, "run_times": {"this_property": ["Our DFT code, r²SCAN single point with density of states, 2 runs (18 atoms, 4×4×4 k-mesh, 9×9×9 k-mesh for the density of states): 45 to 47 s each on 16 vCPUs (Intel Xeon).", "Of these, the runs added for the analysis of the shells (methods run: r²SCAN) used 13 vCPU-minutes.", "Of these, the runs added for the analysis of the band edges (methods run: r²SCAN) used 12 vCPU-minutes.", "A calculation may also rest on runs that weren't added for it."]}}